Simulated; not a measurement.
{"material": "amorphous Hf₅₈Cu₄₂", "nominal_atomic_percent": {"Cu": 42.0, "Hf": 58.0}, "how_its_cells_were_made": "The learned potential PET-MAD-S 1.6 cooled 6 melts of about 100 atoms (starting temperature 2100 to 2500 K) at 17 to 20 K/ps, with its pressure corrected to DFT's, to 45% of their starting temperature, and then to 300 K in a few ps. VASP, in r²SCAN at one k-point, without spin, then relaxed each glass's atoms and volume at 0 K. So fast a quench leaves more disorder than a real glass has, and the composition may really crystallise or unmix.", "cell": "Number 2 of 6. One cell's values scatter about the glass's.", "atoms_in_the_cell": {"Cu": 42, "Hf": 58}, "structure": {"method": "A learned potential's quench, relaxed in r²SCAN by VASP.", "cubic_cell_side_angstrom": 12.086, "positions_angstrom": {"Cu": [[2.88, 4.13, 10.79], [8.55, 0.18, 5.28], [3.67, 0.33, 0.21], [9.79, 4.09, 11.41], [4.36, 7.66, 7.87], [7.12, 3.31, 7.51], [6.15, 0.47, 0.47], [8.47, 5.68, 4.36], [4.75, 1.66, 2.21], [8.49, 11.74, 0.83], [10.63, 4.31, 4.72], [4.79, 8.64, 10.23], [7.42, 4.73, 9.58], [2.28, 10.16, 3.17], [11.91, 10.7, 2.96], [0.83, 0.52, 11.82], [5.86, 5.56, 7.88], [7.71, 11.64, 9.17], [8.23, 8.08, 4.46], [6.58, 4.82, 5.47], [7.94, 6.78, 2.15], [7.88, 10.18, 7.25], [3.24, 5.51, 8.42], [1.71, 4.87, 1.07], [9.06, 8.02, 7.28], [3.94, 0.51, 7.8], [2.64, 2.57, 0.77], [1.23, 11.42, 4.98], [11.43, 5.27, 7.5], [3.34, 10.87, 9.99], [9.33, 2.13, 3.06], [3.24, 2.64, 6.3], [3.66, 8.43, 2.17], [12.06, 1.59, 9.48], [11.94, 6.04, 3.22], [11.3, 2.81, 6.57], [11.85, 10.84, 6.9], [5.29, 0.48, 9.94], [9.49, 11.3, 3.1], [1.58, 1.83, 4.69], [0.67, 8.32, 1.93], [4.31, 10.02, 0.04]], "Hf": [[5.56, 2.35, 5.11], [6.73, 3.78, 2.78], [11.18, 0.82, 4.61], [7.36, 5.23, 0.08], [4.7, 10.95, 2.44], [9.89, 0.56, 10.66], [8.62, 2.83, 5.46], [11.84, 8.39, 10.96], [2.43, 6.47, 3.47], [9.91, 9.92, 5.45], [11.74, 8.32, 7.96], [6.67, 0.67, 7.13], [10.67, 10.36, 0.65], [1.76, 10.23, 0.46], [11.0, 1.07, 1.37], [7.12, 0.67, 3.07], [9.99, 0.38, 7.66], [0.66, 8.86, 4.73], [1.85, 0.61, 2.41], [6.49, 7.71, 6.34], [0.24, 3.23, 11.61], [4.86, 5.86, 10.38], [3.88, 8.78, 5.1], [5.36, 10.15, 8.03], [4.68, 3.1, 8.47], [2.51, 7.24, 0.06], [2.67, 1.4, 10.09], [8.77, 8.16, 11.97], [8.55, 5.51, 7.19], [10.09, 3.34, 8.87], [5.74, 6.87, 3.51], [11.41, 6.1, 0.55], [3.31, 3.46, 3.42], [4.35, 5.23, 1.2], [7.35, 2.11, 9.85], [4.12, 5.4, 5.76], [2.32, 8.32, 9.49], [0.26, 3.31, 2.75], [7.46, 9.6, 2.22], [1.19, 4.38, 5.45], [5.65, 7.84, 0.51], [10.76, 6.85, 5.41], [6.86, 10.41, 11.19], [1.21, 0.99, 7.16], [3.76, 11.98, 5.19], [5.18, 2.86, 11.81], [2.36, 10.23, 7.37], [9.54, 9.77, 9.37], [6.45, 10.44, 4.96], [7.13, 7.8, 9.38], [9.81, 6.37, 9.81], [1.43, 3.67, 8.41], [9.62, 4.6, 2.22], [1.82, 7.0, 6.7], [0.76, 5.84, 9.98], [8.21, 2.32, 0.51], [10.21, 8.15, 2.73], [0.33, 11.02, 9.62]]}}, "density": {"method": "The volume that VASP's r²SCAN gave after the learned potential's quench.", "known_error": "Against 31 measured amorphous metals it was 3% high on average, and its root-mean-square error in a change was 9%.", "g_per_cm3": 12.2}, "resistivity": {"method": "Calculated by the Kubo–Greenwood formula, in r²SCAN without spin, by our plane-wave PAW DFT code, at 500 eV on a shifted 3×3×3 mesh. The formula's delta function is broadened to a half-width of 0.1 eV at 1/e of its height. The conductivity is averaged over the axes. The structure is VASP's relaxed one, with no thermal motion, so the temperature enters only by the Fermi function. Spin–orbit coupling, localisation beyond the cell, and a real sample's impurities, voids and surfaces are left out.", "known_error": "It narrowly missed our bar on 93 measured amorphous metals with under 40% of Mn, Fe and Co. It was about 10% low on average, and the root-mean-square error of the logarithm was 26% (32% among films), against 53% for one constant. By a split made afterwards, the 71 that are based on transition metals give 21% against 28%, with 83% of clearly different pairs in the right order, where our bar is 85%. All ten that measure over 300 µΩ cm came out at 0.4 to 0.7 of that. Only one of the 93 held nitrogen, and none was a boride or phosphide of an early transition metal.", "at_300_k_microohm_cm": 191.0, "at_other_broadenings_microohm_cm": {"0.05 eV": 186.0, "0.2 eV": 188.0, "0.4 eV": 174.0}, "notes_on_the_results": {"cautions": ["Among the checked alloys that were calculated at 100 to 200 µΩ cm, one constant did as well as this method (22%), so a small difference from another such alloy may not be real."]}}, "density_of_states": {"method": "Our sums over the same levels, in r²SCAN without spin, by our plane-wave PAW DFT code, each broadened by exp(−x²/s²) with s = 0.15 eV, and counting both spins.", "known_error": "It wasn't checked against measurements. A measured Sommerfeld coefficient is larger than the bare one, by the electrons' coupling to vibrations and spins.", "at_the_fermi_level_per_ev_and_atom": 0.78}, "run_times": ["r²SCAN ground state and Kubo–Greenwood sums in our DFT code (100 atoms): 592 s on 16 vCPUs (AMD EPYC)."]}